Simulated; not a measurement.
{"formula": "Ba2SmMoO6", "space_group": "P-1", "property": "refractive index and optical absorption", "method": {"name": "r²SCAN+U by independent particles, moved to HSE06's gap, without excitons, local fields, phonons or spin–orbit coupling", "program": "our DFT code", "known_error": "We have no test on magnets or with 4f electrons held in the core, and in our tests on 54 other crystals with direct gaps over 1.2 eV, it missed the refractive index measured below the gap by 3% on average."}, "notes": ["In a magnet one shift for all transitions is crude, and those within an ion's own shell, which colour many such crystals, are missing. The 4f electrons of Sm are held in the core, so every transition from or to them is missing, and the real crystal can absorb light below these onsets.", "The onsets share the error of HSE06's gap. In our one test on a magnet of a 4d or 5d metal HSE06's gap was about 2 eV wider than the measured one, and in 44 magnetic insulators of 3d metals it missed by 0.7 eV on average.", "The remaining notes are on the crystal's structure and ground state.", "Sm is calculated as trivalent, with its 4f electrons held in the core, so their moment and levels are left out. Its PAW file is pslibrary's, regenerated with an added f projector that was set by agreement with VASP.", "Sm's empty 4f level may really lie below the conduction band, and narrow the gap.", "The gap in r²SCAN+U may be too narrow, but a U on Mo or W can also open a gap in a crystal that is really a metal.", "r²SCAN+U can choose the wrong magnetic order, or give one to a crystal that really has none.", "A U can give moments to a compound with one d electron that really has none, as it does the metal SrVO₃, and VO₂, whose ions really pair.", "With a U, an order of the d orbitals can distort a crystal far more than it really does."], "caution": "Some of these results are doubtful; see the notes after them.", "values": {"refractive_index_at_long_wavelengths": 2.2, "electronic_permittivity": 4.85, "refractive_index_at_589_nm": 2.28, "refractive_index_at_589_nm_by_polarisation": {"at 31° from a": 2.26, "at 60° from a": 2.27, "at 13° from b": 2.31}, "birefringence_at_long_wavelengths": 0.055, "birefringence_at_589_nm": 0.053, "abbe_number": null, "onset_of_direct_absorption_at_1_per_μm_eV": 3.07, "onset_above_band_gap_eV": 1.83, "onset_of_direct_absorption_at_10_per_μm_eV": 3.12, "direct_absorption_at_589_nm_per_μm": 0.48, "efficiency_of_an_ideal_solar_cell_0.5_μm_thick_by_direct_absorption_percent": 11.5}, "structure": {"cell": {"a": 5.965, "b": 5.98, "c": 6.001, "alpha": 119.13, "beta": 119.23, "gamma": 91.11}, "sites": [["Ba", "2i", 0.2486, 0.7458, 0.4959], ["Sm", "1a", 0, 0, 0], ["Mo", "1e", 0.5, 0.5, 0], ["O", "2i", 0.2303, 0.698, 0.0009], ["O", "2i", 0.2744, 0.278, 0.5314], ["O", "2i", 0.3008, 0.2298, 0.9818]], "relaxed_in": "r²SCAN+U (U = 2.7 eV on Mo)", "starting_structure": "a calculated one from the Materials Project"}, "ground_state": {"method": "r²SCAN+U", "program": "our DFT code", "energy_above_hull_meV_per_atom": 0, "magnetic_order_without_4f_moments": "antiferromagnetic"}, "notes_on_the_results": {"notes": ["Every transition is moved up by 0.30 eV, which makes the least direct gap 1.29 eV, as in HSE06. The band gap in HSE06 is 1.24 eV, and without phonons nothing is absorbed between the two.", "The transition across r²SCAN+U's least direct gap is forbidden or nearly so: its Kane energy 2|p|²/m is under 0.01 eV. The first transition at that point whose mean Kane energy is 1 eV or more lies 2.66 eV higher.", "Direct absorption that is under 1 per μm, but can still matter in a thick piece, begins at the least direct gap of 1.29 eV.", "Some polarisation reaches 1 per μm at 2.73 eV, but from 2.90 to 3.06 eV none does, and only at 3.19 eV do they all. The first polarisation lies at 37° from b and the last at 45° from c, 83° apart. In between, the strongest absorption falls back to 0.08 per μm, at 3.03 eV.", "Up to 8 eV, the mean ε₂, smoothed by 0.1 eV, has peaks of 1.4 at 3.2 eV and 4.4 at 5.1 eV.", "Light of 589 nm lies above the direct gap, so the index there is the real part of a complex one, which we haven't tested and which can change fast with the wavelength. The mean index rises by 0.0927 from 656 to 486 nm, for an Abbe number of 13.8, which doesn't count, since the crystal absorbs at or near those wavelengths.", "Sunlight (AM1.5G) offers 37.8 mA/cm² above the band gap of 1.24 eV, of which a film 500 nm thick on a mirror, with no reflection at its front, absorbs 13.5. With only the radiative loss of a perfect absorber with that gap, a film's efficiency would be 11.5%.", "A weaker band lies below the main absorption, and the onset at 1 per μm may be either's.", "HSE06 can hold up moments and open a false gap in a compound of a 4d or 5d metal that is really a metal, as many ruthenates and molybdates are.", "The remaining notes are on the crystal's structure and ground state.", "The crystal's relaxation began in space group I4/m with 10 atoms in the primitive cell, and didn't keep that symmetry."]}, "run_times": {"this_property": ["Our DFT code, HSE06 single point with band energies, 2 runs (20 atoms, 24 k-points, bands at 7 k-points, spin-polarised): 7.8 to 9.2 min each on 16 vCPUs (AMD EPYC).", "Our DFT code, PBEsol+U single point, 2 runs (20 atoms, 8 k-points, spin-polarised): 14 to 21 s each on 4 vCPUs (AMD EPYC).", "Our DFT code, PBEsol+U search for the lowest filling of the orbitals (20 atoms, 8 k-points, spin-polarised, light settings): 1.8 min on 4 vCPUs (AMD EPYC).", "Our DFT code, r²SCAN+U single point with independent-particle optics, 2 runs (20 atoms, 144 k-points, spin-polarised): 67 s (1 k-point for the optics, 67 empty bands) and 37 min (104 empty bands, k·p interpolation between the k-points) on 16 vCPUs (AMD EPYC).", "Together these used 15 vCPU-hours."]}}